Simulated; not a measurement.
{"formula": "Ca3RhSn3", "space_group": "C2/m", "property": "Bader charges", "method": {"name": "r²SCAN, with Bader's analysis of the density", "program": "our DFT code", "known_error": "In our tests on over 100 crystals, our DFT code's and VASP's mean charges of an element differed by 0.01 e in the median, and by about 0.3 e at most, in perchlorates, where our DFT code's match a calculation with all the electrons."}, "notes": ["Sites are numbered by element in the order of the structure's list, and are given only where an element's atoms differ by 0.05 e or more.", "A Bader charge is not an oxidation state: in a salt it's usually smaller, and in an alloy it also counts how the atoms share the space.", "Our own script averages the atoms' charges, and gives any maximum of the density on a bond between two like atoms of a non-metal or metalloid to those atoms.", "Electrons between the atoms, as in an electride, count as an atom's unless the density has a maximum there.", "The values leave out spin–orbit coupling."], "values": {"mean_charges_e": {"Ca": 1.37, "Rh": -1.26, "Sn": -0.95}, "charges_of_unlike_sites_e": {"Sn1": -0.27, "Sn2": -1.34, "Sn3": -1.25}, "mean_basin_volumes_Å3": {"Ca": 15.4, "Rh": 28.0, "Sn": 37.7}}, "structure": {"cell": {"a": 11.281, "b": 4.629, "c": 15.22, "beta": 109.41}, "sites": [["Ca", "4i", 0.0233, 0, 0.385], ["Ca", "4i", 0.0976, 0, 0.9185], ["Ca", "4i", 0.2411, 0, 0.2372], ["Rh", "4i", 0.2575, 0, 0.6056], ["Sn", "4i", 0.3461, 0, 0.4601], ["Sn", "4i", 0.3834, 0, 0.9223], ["Sn", "4i", 0.4639, 0, 0.7586]], "relaxed_in": "r²SCAN", "starting_structure": "a calculated one from the Alexandria database"}, "ground_state": {"method": "r²SCAN", "program": "our DFT code", "energy_above_hull_meV_per_atom": 2, "magnetic_order": "none"}, "run_times": {"this_property": ["Our DFT code, r²SCAN single point with Bader charges (14 atoms, 288 k-points): 21 s on 16 vCPUs (AMD EPYC)."]}}